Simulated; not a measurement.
{"formula": "Cu6Sn5", "space_group": "C2/c", "property": "relaxed structure and ground state", "method": {"name": "r²SCAN+D4", "program": "dft", "in_general": "The crystal is relaxed with density functional theory in a plane-wave PAW code, using r²SCAN+D4, with spin. That is r²SCAN, a meta-GGA functional, with the D4 correction for dispersion forces. DFT starts from a learned potential's guess (PET-MAD or PET-OMat) where that lies near the starting structure, and from the starting structure too where the guess goes far. A few collinear magnetic orders are tried wherever a moment survives, and the relaxation keeps the starting symmetry unless such an order lowers it. All this is at 0 K, for perfectly ordered crystals, without zero-point energy, spin–orbit coupling or a Hubbard U. D4 adds an attraction between pairs of atoms, whose strength goes by their elements, their numbers of neighbours and their estimated charges, and a term for triples. For many elements the pairs' strength can change abruptly with the number of neighbours, which put steps of up to 40 meV per atom in the energies of their measured crystals as we scaled the cells. Such steps turned up with Be, Na, Mg, K, Ca, Cr, Mn, Fe, Co, Ni, Rb, Sr, Tc, Ru, Pd, In, Sn, Cs, Ba, Eu, Re, Os, Tl and Pb, though seldom with some of them. Smaller ones, of up to about 7 meV per atom, also turned up with some of the other elements, most often Mo and W.", "caveats": ["Grey tin, the reference for Sn, really lies about 0.02 eV per atom below white tin, the metal (Mehl et al., arXiv:2010.07168), and r²SCAN makes that 0.13. So a metal's formation energy can be about 0.1 eV too high for each Sn atom, as our fit to measured intermetallics also finds, with a wide scatter. That changes its energy above competing phases only as far as elemental Sn is one of those competing phases."]}, "notes": ["Grey tin, the reference for Sn, really lies about 0.02 eV per atom below white tin, the metal (Mehl et al., arXiv:2010.07168), and r²SCAN makes that 0.13. So a metal's formation energy can be about 0.1 eV too high for each Sn atom, as our fit to measured intermetallics also finds, with a wide scatter. That changes its energy above competing phases only as far as elemental Sn is one of those competing phases.", "The dispersion term of r²SCAN+D4 can change abruptly with an atom's number of neighbours. As we scaled measured crystals' cells, this put steps of up to 7 meV per atom in the energies of some with Sn. We didn't check this crystal or its elements' references for such a step. One could make its cell and energy wrong."], "structure": {"cell": {"a": 10.935, "b": 7.242, "c": 9.786, "beta": 98.59}, "sites": [["Cu", "4a", 0, 0, 0], ["Cu", "4e", 0, 0.1612, 0.25], ["Cu", "8f", 0.1014, 0.4746, 0.2034], ["Cu", "8f", 0.1938, 0.0045, 0.8913], ["Sn", "4e", 0, 0.8006, 0.25], ["Sn", "8f", 0.1081, 0.3374, 0.4708], ["Sn", "8f", 0.2139, 0.1555, 0.1428]], "relaxed_in": "r²SCAN+D4", "starting_structure": "a measured one from the Crystallography Open Database", "before_relaxation": {"space_group": "C2/c", "cell": {"a": 11.036, "b": 7.288, "c": 9.841, "beta": 98.81}, "sites": [["Cu", "4a", 0, 0, 0], ["Cu", "4e", 0, 0.1667, 0.25], ["Cu", "8f", 0.1, 0.4862, 0.2], ["Cu", "8f", 0.1959, 0.0069, 0.8917], ["Sn", "4e", 0, 0.8057, 0.25], ["Sn", "8f", 0.1083, 0.3472, 0.4666], ["Sn", "8f", 0.2116, 0.1667, 0.1442]]}}, "values": {"volume_Å3_per_atom": 17.42, "density_g_per_cm3": 8.45, "formation_energy_eV_per_atom": 0.012, "band_gap_eV": 0.0, "magnetic_order": "none"}, "measured": ["Measured at an unlisted temperature: a = 11.036 Å, b = 7.288 Å, c = 9.841 Å and β = 98.81° (Larsson et al., Acta Crystallographica B, 1994; COD 2101211). The relaxed volume is 2.0% smaller. In the measured cell, the relaxed fractional coordinates put every atom within 0.10 Å of its measured place."], "notes_on_the_results": {"notes": ["Relaxed Cu₆Sn₅: space group C2/c, 22 atoms in the primitive cell, 17.42 Å³ per atom, 8.45 g/cm³", "Neighbours: Cu1 has 4 Cu (2 at 2.51 and 2 at 2.71 Å) and 6 Sn (2 at 2.75, 2 at 2.78 and 2 at 2.84 Å). Cu2 has 6 Cu (2 at 2.60, 2 at 2.64 and 2 at 2.71 Å) and 5 Sn (1 at 2.61, 2 at 2.63 and 2 at 2.70 Å). Cu3 and Cu4 have 3 Cu at 2.51 to 2.64 Å and 6 Sn at 2.66 to 2.82 Å. Sn1 has 7 Cu at 2.61 to 2.84 Å and 4 Sn (2 at 3.29 and 2 at 3.32 Å). Sn2 and Sn3 have 7 Cu at 2.63 to 2.82 Å and 3 Sn at 3.29 to 3.32 Å.", "Formation energy: 0.012 eV per atom, from fcc Cu (space group Fm-3m) and grey Sn (space group Fd-3m).", "Magnetism: no moments. No lower state came from starting with parallel spins.", "Band gap (r²SCAN+D4): none, so it is a metal. The density of states at the Fermi level, averaged over about 0.1 eV, is 0.30 per eV per atom."]}, "run_times": {"this_calculation": ["The learned potential PET-MAD, first guess at the structure, which DFT may not use (22 atoms): 21 s on 4 vCPUs (Intel Xeon).", "r²SCAN+D4 single point, 5 runs (22 atoms): from 9 s (30 k-points, spin-polarised) to 58 s (256 k-points) on 16 vCPUs, summing to 2.0 min.", "r²SCAN+D4 relaxation, 2 runs (22 atoms): 16 s (100 k-points, 5 steps) and 47 s (256 k-points, 4 steps) on 16 vCPUs (AMD EPYC).", "r²SCAN+D4 single point with band energies (22 atoms, 120 k-points, bands at 179 k-points): 29 s on 16 vCPUs (AMD EPYC).", "Together these used 58 vCPU-minutes."]}}